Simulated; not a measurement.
{"material": "amorphous As₅₀Sn₁₅Sb₅Te₃₀", "nominal_atomic_percent": {"As": 50.0, "Sb": 5.0, "Sn": 15.0, "Te": 30.0}, "how_its_cells_were_made": "A learned potential (a NEP) cooled 6 melts of about 100 atoms (starting temperature 1200 K) at 0.7 K/ps, under 0.3 GPa, and another, PET-MAD, annealed them. VASP, in r²SCAN+rVV10 without spin, then relaxed each glass's atoms and volume at 0 K. The melts were cooled under a load, which was chosen to bring six trial glasses near their measured densities. So fast a quench leaves more disorder than a real glass has, and the composition may really crystallise or unmix.", "cell": "Number 4 of 6. One cell's values scatter about the glass's.", "atoms_in_the_cell": {"As": 51, "Sb": 5, "Sn": 15, "Te": 31}, "structure": {"method": "A learned potential's quench, last relaxed in r²SCAN+rVV10 by our DFT code.", "cubic_cell_side_angstrom": 14.465, "positions_angstrom": {"As": [[0.2, 10.7, 7.68], [13.98, 7.38, 8.18], [0.06, 0.12, 2.16], [0.08, 9.15, 11.03], [9.11, 6.69, 5.36], [7.95, 12.64, 8.09], [2.8, 0.62, 4.29], [3.93, 11.6, 7.99], [7.45, 3.61, 5.94], [2.19, 0.48, 12.02], [0.92, 2.1, 3.42], [8.14, 7.01, 2.21], [3.85, 4.83, 8.2], [7.35, 5.19, 7.89], [3.79, 3.18, 6.35], [1.02, 8.55, 6.6], [9.74, 11.11, 8.86], [6.58, 8.8, 13.74], [5.0, 8.19, 9.88], [1.13, 7.06, 10.03], [8.86, 8.8, 0.7], [5.88, 3.79, 9.32], [12.16, 5.77, 7.43], [2.1, 2.48, 1.23], [12.14, 3.68, 8.84], [13.19, 0.48, 5.84], [8.75, 1.59, 12.35], [7.39, 11.41, 6.07], [2.69, 8.44, 8.69], [4.1, 3.27, 2.59], [12.96, 9.48, 9.11], [13.52, 13.29, 4.04], [5.35, 6.34, 6.84], [2.31, 13.55, 2.41], [8.96, 8.87, 8.23], [10.68, 3.16, 12.39], [7.66, 8.41, 4.23], [9.59, 10.0, 4.48], [5.8, 10.48, 9.23], [5.36, 4.7, 4.98], [10.46, 8.53, 6.3], [6.34, 11.27, 13.57], [6.78, 9.34, 7.18], [10.34, 6.35, 3.2], [8.82, 0.73, 0.23], [1.74, 10.52, 9.67], [1.53, 4.81, 0.53], [10.17, 4.41, 10.25], [5.08, 11.39, 1.24], [9.47, 14.34, 7.13], [4.12, 14.01, 8.58]], "Sb": [[1.6, 14.29, 9.48], [4.88, 12.28, 5.57], [11.19, 8.84, 2.69], [11.49, 0.68, 0.65], [11.29, 12.82, 2.45]], "Sn": [[0.41, 7.1, 2.52], [4.17, 13.95, 0.42], [7.94, 2.97, 1.92], [8.59, 11.02, 11.3], [12.66, 0.38, 9.82], [11.9, 12.58, 13.23], [1.26, 11.02, 3.39], [4.57, 8.78, 2.21], [11.13, 1.7, 4.77], [4.25, 11.41, 11.65], [10.33, 7.42, 13.35], [0.21, 3.89, 11.11], [8.79, 12.28, 0.26], [5.0, 2.69, 13.18], [7.45, 1.51, 9.29]], "Te": [[7.71, 8.19, 11.46], [1.64, 13.43, 6.01], [2.97, 6.33, 3.91], [2.02, 12.54, 13.2], [7.19, 11.9, 2.66], [1.58, 5.23, 6.06], [3.76, 9.78, 4.85], [13.46, 12.28, 10.83], [13.45, 11.53, 1.01], [13.52, 8.88, 4.46], [13.48, 4.55, 14.2], [5.55, 4.64, 0.86], [5.72, 1.15, 2.61], [3.69, 8.56, 12.14], [11.81, 13.07, 7.17], [14.2, 1.35, 12.53], [6.41, 4.75, 11.62], [13.08, 7.32, 14.43], [13.34, 4.56, 5.4], [9.91, 14.17, 10.92], [2.72, 4.54, 12.6], [11.76, 2.96, 2.41], [10.26, 3.4, 6.89], [8.92, 14.46, 4.53], [6.04, 1.48, 6.66], [9.39, 4.73, 14.06], [1.65, 2.56, 8.85], [11.48, 6.58, 10.8], [11.18, 9.98, 12.23], [5.52, 14.37, 10.79], [1.95, 9.15, 1.05]]}}, "density": {"method": "The volume that VASP's r²SCAN+rVV10 gave after the learned potential's quench.", "known_error": "It was about 4% under the measured density in 32 chalcogenide glasses and films.", "g_per_cm3": 5.58}, "thermal_conductivity": {"method": "Calculated by the harmonic theory of Allen and Feldman, in r²SCAN+rVV10 without spin, by our plane-wave PAW DFT code. That relaxed the cell's atoms again at its volume, to 0.003 eV/Å, and found its force constants by perturbation theory, at 300 eV and Γ. They were interpolated to 4×4×4 wavevectors. The long-ranged forces of the Born charges are left out in this cell, where the filled and empty levels at that k-point, which may be a defect's, lie within 0.5 eV, and the levels there are smeared by 0.05 eV. A mode's diffusivity sums its couplings to the others by the heat flux, and we gave that sum's delta function a Gaussian's standard deviation of 0.34 meV, which is four spacings of the lower half of the modes. The modes have Bose–Einstein statistics, and the structure is frozen at every temperature. Anharmonicity, the long free paths of sound waves, any electrons' heat and a film's interfaces are left out.", "known_error": "It usually reads low, and it failed its check on changes. For about 35 chalcogenide glasses and films at room temperature, it gave a median of about 0.75 of the measured value, and 0.6 to 1.15 for eight in ten. Most bulk selenides read about 0.7, as did Ge₂Sb₂Te₅, the best-measured film, while one laboratory's films and two Te-rich glasses mostly read high. It followed the changes among bulk Ge–Ga–Se glasses, but among like tellurides it did worse than assuming none. Other temperatures are unchecked, and many such glasses soften or crystallise below 600 K.", "at_300_k_w_per_m_k": 0.157, "along_x_y_and_z_at_300_k_w_per_m_k": [0.17, 0.131, 0.169], "by_temperature_w_per_m_k": {"100 K": 0.147, "150 K": 0.152, "200 K": 0.155, "250 K": 0.156, "300 K": 0.157, "400 K": 0.157, "500 K": 0.157, "600 K": 0.158}}, "run_times": ["r²SCAN+rVV10 relaxation, perturbation theory and Allen–Feldman sums in our DFT code (102 atoms): 940 s on 16 vCPUs (AMD EPYC)."]}